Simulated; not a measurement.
{"formula": "Zr3PdCu2", "space_group": "P4/mmm", "property": "orbital make-up of the electronic states", "method": {"name": "r²SCAN, with Löwdin's projections of the states", "program": "our DFT code", "known_error": "In our tests on 61 crystals, our DFT code and VASP agreed within 0.05 eV on a centre and 1 point on a share nine times in ten, but another choice of orbitals often changes a share by 10 to 60% of itself, and typically moves a centre by 0.1 eV, or by 0.3 for an early metal's d and 0.7 for a metal's p."}, "notes": ["Our DFT code projects the states on free atoms' orbitals, made orthogonal by Löwdin's method, and our own script averages over energy, so counts and shares are approximate.", "A shell's centre is the mean energy of the middle 80% of its filled states, over all its element's atoms, and its marks are the means around their 10% and 90% points. Its count includes its share of the bonds, so a formally empty shell has one too.", "Energies are from the Fermi level, and states are counted down to −12 eV, or −17 for Zr 4d. A shell may have gaps between its marks, so its centre is a mean and needn't be a level. Weight in a distant band can pull a mark far out, and the centre too.", "Densities of states are of both spins, and are converged to about 5%, except beside narrow peaks and in dips. Those at the Fermi level are averaged over about 0.1 eV, so beside a steep edge they take in its tail.", "The rest of the states lies in shells that aren't named, such as most elements' outer s, or in no orbital, as between the atoms. Most metals' empty p shells aren't projected on, so their neighbours' counts and shares take in part of that weight."], "caution": "The crystal's structure or ground state is in some doubt; see the notes after the results.", "structure": {"cell": {"a": 3.298, "c": 9.785}, "sites": [["Zr", "1a", 0, 0, 0], ["Zr", "2g", 0, 0, 0.3261], ["Pd", "1d", 0.5, 0.5, 0.5], ["Cu", "2h", 0.5, 0.5, 0.1609]], "relaxed_in": "r²SCAN", "starting_structure": "a calculated one from the Alexandria database"}, "values": {"filled_shells": {"Zr 4d": {"electrons_per_atom": 3.1, "centre_eV": -2.13, "lower_mark_eV": -4.6, "upper_mark_eV": -0.3}, "Pd 4d": {"electrons_per_atom": 9.2, "centre_eV": -3.86, "lower_mark_eV": -4.8, "upper_mark_eV": -2.4}, "Cu 3d": {"electrons_per_atom": 9.6, "centre_eV": -3.36, "lower_mark_eV": -4.0, "upper_mark_eV": -2.5}}, "states_at_the_fermi_level_per_eV_per_atom": 0.74, "mean_states_per_eV_per_atom_in_ranges_from_the_fermi_level": {"−1.5 to 0 eV": 0.77, "−0.3 to 0 eV": 0.75, "0 to 0.3 eV": 0.84, "0 to 1.5 eV": 0.89}, "shares_at_the_fermi_level_percent": {"Zr 4d": 71, "Cu 3d": 7, "Pd 4d": 6, "the rest": 15}, "states_at_the_fermi_level_per_eV_per_atom_of_its_element": {"Zr 4d": 1.06, "Pd 4d": 0.27, "Cu 3d": 0.16}}, "ground_state": {"method": "r²SCAN", "program": "our DFT code", "energy_above_hull_meV_per_atom": 67, "magnetic_order": "antiferromagnetic"}, "notes_on_the_results": {"notes": ["Within 1.5 eV of the Fermi level the density of states, per eV and atom and averaged over about 0.1 eV, is highest (1.12) at +0.35 eV. Within 1.5 eV of the Fermi level it is lowest (0.51) at the lower end of that range.", "The remaining notes are on the crystal's structure and ground state.", "DFT often gives a metal weak moments that the real one lacks, so this one's may not be real."]}, "run_times": {"this_property": ["Our DFT code, r²SCAN single point with density of states (12 atoms, 363 k-points, 1,600-point k-mesh for the density of states, spin-polarised): 52 s on 16 vCPUs (Intel Xeon)."]}}